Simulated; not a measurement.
{"formula": "K5Se3", "space_group": "I4/m", "property": "relaxed structure and formation energy", "method": {"name": "r²SCAN+rVV10", "program": "dft"}, "notes": ["A learned potential took the relaxation's first steps, and DFT finished it. No distortion of lower symmetry was looked for, except any that an order of spins or orbitals brings, so the crystal may be unstable against one.", "The hull is built from a list of measured and predicted phases of these elements, in the same method. Most of those were relaxed by a learned potential and then loosely by DFT, which in a few left the potential's cell as it was.", "A label such as K1 counts that element's sites, in the structure's order.", "The formation energy is relative to bcc K and trigonal Se.", "Our list of phases has no other structure of this formula, so none was compared.", "The relaxed crystal is itself among the listed phases, one from the Materials Project."], "caution": "Some of these results are doubtful; see the notes after them.", "values": {"formation_energy_eV_per_atom": -1.258, "energy_above_hull_meV_per_atom": 0, "cohesive_energy_eV_per_atom": 2.85, "band_gap_eV": 0.91, "gap_is_direct": false, "least_direct_gap_eV": 1.02, "density_g_per_cm3": 2.92, "volume_Å3_per_atom": 30.7, "magnetic_order": "none", "dimensions_of_bonding": 3, "is_polar": false, "nearest_neighbours_Å": {"Se–Se": 2.43, "K–K": 3.0, "K–Se": 3.19}, "neighbours": {"K1": "2 K at 3.00 Å and 4 Se at 3.19 Å [KSe₄ tetrahedron, angles 103 to 124°]", "K2": "6 Se at 3.36 to 3.53 Å and 1 K at 3.42 Å", "K3": "6 Se at 3.34 to 3.54 Å and 1 K at 3.42 Å", "Se1": "1 Se at 2.43 Å and 8 K (4 at 3.34 and 4 at 3.49 Å)", "Se2": "10 K at 3.19 to 3.54 Å"}, "lowest_mixture_of_other_formulas": [{"formula": "K2Se", "space_group": "Fm-3m", "share_of_atoms": 0.75, "formation_energy_eV_per_atom": -1.292, "structure_is_from": "the Materials Project"}, {"formula": "K2Se2", "space_group": "P-62m", "share_of_atoms": 0.25, "formation_energy_eV_per_atom": -1.11, "structure_is_from": "the Materials Project"}], "energy_above_that_mixture_meV_per_atom": -11}, "structure": {"cell": {"a": 12.796, "c": 6}, "sites": [["K", "4d", 0, 0.5, 0.25], ["K", "8h", 0.0884, 0.2165, 0], ["K", "8h", 0.2752, 0.4075, 0], ["Se", "4e", 0, 0, 0.2979], ["Se", "8h", 0.1545, 0.6562, 0]], "relaxed_in": "r²SCAN+rVV10", "before_relaxation": {"source": "a calculated one from the Materials Project", "space_group": "I4/m", "cell": {"a": 12.906, "c": 6.071}, "sites": [["K", "4d", 0, 0.5, 0.25], ["K", "8h", 0.0893, 0.2159, 0], ["K", "8h", 0.2755, 0.4082, 0], ["Se", "4e", 0, 0, 0.3003], ["Se", "8h", 0.1538, 0.6564, 0]]}}, "notes_on_the_results": {"notes": ["No moments survive from a start with parallel spins.", "The band gap is indirect, from the zone-boundary point k = (1, 0, 0) to the zone-boundary point k = (0.5, 0.5, 0.5). The least direct gap lies at a point near k = (0.06, 0.03, 0.5). Here k is in the reciprocal axes of the conventional cell.", "At its size, the gap in r²SCAN+rVV10 is typically 20 to 40% too narrow, by our tests, and can be under half the real one."], "on_the_method": {"known_error": "On compounds with a large volume per atom in our tests, it missed measured formation enthalpies by 0.06 eV per atom and volumes by 1.7% on average. Its competing phases and elements may have used any of our builds. Put on one zero, their energies agreed within 0.13 meV per atom in nine of ten, but about one magnetic run in fifty ended in another state."}}, "run_times": {"relaxation_and_ground_state": ["r²SCAN+rVV10 single point (16 atoms, 24 k-points, spin-polarised): 32 s on 4 vCPUs (Intel Xeon).", "r²SCAN+rVV10 single point (16 atoms, 81 k-points): 6 s on 16 vCPUs (Intel Xeon).", "r²SCAN+rVV10 relaxation (16 atoms, 45 k-points, 5 steps): 9 s on 16 vCPUs (Intel Xeon).", "r²SCAN+rVV10 single point with band energies, 3 runs (16 atoms, 24 k-points): from 5 s (bands at 23 k-points) to 12 s (bands at 39 k-points) on 16 vCPUs, summing to 23 s.", "Together these used 12 vCPU-minutes."]}}